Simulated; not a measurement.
{"formula": "HfB", "space_group": "Cmcm", "property": "orbital make-up of the electronic states", "method": {"name": "r²SCAN, with Löwdin's projections of the states", "program": "our DFT code", "known_error": "In our tests on 61 crystals, our DFT code and VASP agreed within 0.05 eV on a centre and 1 point on a share nine times in ten, but another choice of orbitals often changes a share by 10 to 60% of itself, and typically moves a centre by 0.1 eV, or by 0.3 for an early metal's d and 0.7 for a metal's p."}, "notes": ["Our DFT code projects the states on free atoms' orbitals, made orthogonal by Löwdin's method, and our own script averages over energy, so counts and shares are approximate.", "A shell's centre is the mean energy of the middle 80% of its filled states, over all its element's atoms, and its marks are the means around their 10% and 90% points. Its count includes its share of the bonds, so a formally empty shell has one too.", "Energies are from the Fermi level, and states are counted down to −17 eV. A shell may have gaps between its marks, so its centre is a mean and needn't be a level. Weight in a distant band can pull a mark far out, and the centre too.", "Densities of states are of both spins, and are converged to about 5%, except beside narrow peaks and in dips. Those at the Fermi level are averaged over about 0.1 eV, so beside a steep edge they take in its tail.", "The rest of the states lies in shells that aren't named, such as most elements' outer s, or in no orbital, as between the atoms. Most metals' empty p shells aren't projected on, so their neighbours' counts and shares take in part of that weight.", "These states are calculated without spin–orbit coupling, which would split Hf 5d."], "caution": "The crystal's structure or ground state is in some doubt; see the notes after the results.", "structure": {"cell": {"a": 3.506, "b": 9.136, "c": 3.223}, "sites": [["Hf", "4c", 0, 0.1424, 0.25], ["B", "4c", 0, 0.4438, 0.25]], "relaxed_in": "r²SCAN", "starting_structure": "a calculated one from the Alexandria database"}, "values": {"filled_shells": {"Hf 5d": {"electrons_per_atom": 2.9, "centre_eV": -2.31, "lower_mark_eV": -6.9, "upper_mark_eV": -0.3}, "B 2p": {"electrons_per_atom": 2.6, "centre_eV": -3.35, "lower_mark_eV": -7.5, "upper_mark_eV": -1.3}}, "states_at_the_fermi_level_per_eV_per_atom": 0.39, "mean_states_per_eV_per_atom_in_ranges_from_the_fermi_level": {"−1.5 to 0 eV": 0.52, "−0.3 to 0 eV": 0.56, "0 to 0.3 eV": 0.36, "0 to 1.5 eV": 0.29}, "shares_at_the_fermi_level_percent": {"Hf 5d": 83, "B 2p": 12, "the rest": 5}, "states_at_the_fermi_level_per_eV_per_atom_of_its_element": {"Hf 5d": 0.65, "B 2p": 0.094}}, "ground_state": {"method": "r²SCAN", "program": "our DFT code", "energy_above_hull_meV_per_atom": 25, "magnetic_order": "none"}, "notes_on_the_results": {"notes": ["Within 1.5 eV of the Fermi level the density of states, per eV and atom and averaged over about 0.1 eV, is highest (0.73) at −0.30 eV. It stays above half of that from −0.72 to +0.13 eV. Within 1.5 eV of the Fermi level it is lowest (0.20) at the upper end of that range.", "The remaining notes are on the crystal's structure and ground state.", "Another structure of this formula, one built by analogy with a form of TiB, in space group Pnma, lies 12 meV per atom below the crystal."]}, "run_times": {"this_property": ["Our DFT code, r²SCAN single point with density of states (4 atoms, 11×11×11 k-mesh, 20×20×20 k-mesh for the density of states): 13 s on 16 vCPUs (AMD EPYC)."]}}